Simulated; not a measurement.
{"formula": "RbScO2", "space_group": "R-3m", "property": "electronic permittivity and Born charges", "method": {"name": "HSE06 perturbation theory, with the ions held, on the structure from r²SCAN", "program": "dft", "known_error": "In our tests of HSE06 on 19 crystals without moments, the electronic permittivity was typically 2% from the measured one, and at worst 35% too low."}, "notes": ["The indices and the reflectance, at normal incidence, hold well below the gap and above the vibrations, and the polarisability is by Clausius and Mossotti's relation. A single permittivity is a mean over directions, and the single index and the reflectance follow from the mean electronic permittivity. The principal indices are listed lowest first, and the birefringence is their spread.", "Tensors have x along a and y in the plane of a and b, and a Born tensor is that of the atom at its site's listed position, with a row for each direction of the field.", "The structure's stability wasn't tested in HSE06.", "The remaining notes are on the crystal's structure and ground state.", "The gap in r²SCAN is typically 20 to 30% too narrow, by our tests."], "structure": {"cell": {"a": 3.25, "c": 19.21}, "sites": [["Rb", "3a", 0, 0, 0], ["Sc", "3b", 0, 0, 0.5], ["O", "6c", 0, 0, 0.2226]], "relaxed_in": "r²SCAN", "starting_structure": "a calculated one from the Materials Project"}, "values": {"electronic_permittivity": 3.54, "refractive_index": 1.88, "principal_refractive_indices": [1.816, 1.914, 1.914], "birefringence": 0.098, "reflectance_below_the_gap": 0.094, "electronic_polarisability_Å3_per_formula_unit": 6.41, "electronic_permittivity_tensor": [[3.66, 0, 0], [0, 3.66, 0], [0, 0, 3.3]], "born_charges_e": [{"site": "Rb", "mean": 1.32, "tensor": [[1.07, 0, 0], [0, 1.07, 0], [0, 0, 1.83]]}, {"site": "Sc", "mean": 3.53, "tensor": [[4.11, 0, 0], [0, 4.11, 0], [0, 0, 2.38]]}, {"site": "O", "mean": -2.43, "tensor": [[-2.59, 0, 0], [0, -2.59, 0], [0, 0, -2.1]]}]}, "ground_state": {"method": "r²SCAN", "program": "dft", "energy_above_hull_meV_per_atom": 0, "magnetic_order": "none"}, "run_times": {"this_property": ["HSE06 single point (4 atoms, 49 k-points): 4 s on 16 vCPUs (AMD EPYC).", "HSE06 DFPT permittivity and Born charges with their ground state (4 atoms, 49 k-points, further k-points of its own for the field's response): 13 s on 16 vCPUs (AMD EPYC).", "Together these used 4.5 vCPU-minutes."]}}